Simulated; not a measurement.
{"formula": "Mg2Co3CrS8", "space_group": "R-3m", "property": "band gap and magnetic moments under pressure", "method": {"name": "r²SCAN, from cells of slightly less and more volume with the shape and atoms relaxed, at 0 K", "program": "dft", "known_error": "In our tests of r²SCAN on nine mostly stiff crystals without moments, the gap's dE/d ln V was on average 1.0 eV from the measured one and its dE/dP 7 meV per GPa, though a soft crystal's error per GPa can be many times that, and those tests say nothing of a magnet's slopes."}, "notes": ["The remaining notes are on the crystal's structure and ground state.", "r²SCAN can choose the wrong magnetic order, or give one to a crystal that really has none."], "caution": "Some of these results are doubtful; see the notes after them.", "values": {"gap_slope_with_pressure_meV_per_GPa": -6.3, "gap_slope_with_log_volume_eV": 0.63, "least_direct_gap_slope_with_log_volume_eV": 0.54, "log_moment_slope_with_log_volume": 0.32, "hydrostatic_bulk_modulus_GPa": 100}, "structure": {"cell": {"a": 6.966, "c": 17.15}, "sites": [["Mg", "6c", 0, 0, 0.3749], ["Co", "9d", 0.5, 0, 0.5], ["Cr", "3a", 0, 0, 0], ["S", "6c", 0, 0, 0.2322], ["S", "18h", 0.1481, 0.8519, 0.0926]], "relaxed_in": "r²SCAN", "starting_structure": "a calculated one from the Materials Project"}, "ground_state": {"method": "r²SCAN", "program": "dft", "energy_above_hull_meV_per_atom": 74, "band_gap_eV": 1.08, "magnetic_order": "antiferromagnetic"}, "notes_on_the_results": {"notes": ["With 2% less and more volume (steps of 0.02 in ln V), and the shape and atoms relaxed, in the same magnetic order, the pressure changes by +2.09 and −1.92 GPa, which is a bulk modulus of 100 GPa. Each 1% of volume changes a by 0.33% and c by 0.33%.", "The r²SCAN gap changes by −13 meV when squeezed and by +12 meV when stretched, so dE/d ln V is 0.63 eV and dE/dP is −6.3 meV per GPa.", "The least direct gap changes by −11 meV when squeezed and by +10 meV when stretched, so its dE/d ln V is 0.54 eV and its dE/dP is −5.4 meV per GPa.", "The integral of the spin density's size, which is 0.25 μB per atom, changes by −0.64% when squeezed and by +0.65% when stretched, so d ln m/d ln V is 0.32.", "A slope of under 1 eV in the volume is within the method's error, so even its sign is unsure.", "The remaining notes are on the crystal's structure and ground state.", "Without a U, the gap in r²SCAN of a compound with moments on an open d shell can be several times too narrow."]}, "run_times": {"this_property": ["r²SCAN relaxation in a fixed cell, 5 runs (28 atoms, 108 k-points, spin-polarised): from 34 s (3 steps) to 59 s (2 steps) on 16 vCPUs (Intel Xeon), summing to 3.9 min.", "r²SCAN single point with band energies, 3 runs (28 atoms, 108 k-points, spin-polarised): from 23 s (bands at 10 k-points) to 41 s (bands at 28 k-points) on 16 vCPUs (Intel Xeon), summing to 96 s.", "Together these used 87 vCPU-minutes."]}}